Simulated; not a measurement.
{"formula": "Sc2ZrAuN", "space_group": "P4/mmm", "property": "plasma frequency and Fermi velocity", "method": {"name": "r²SCAN", "program": "The DFT code and BoltzTraP2 26.3.1", "known_error": "In our tests on 28 metals, its plasma frequencies missed the measured ones by 13% in the median and were mostly too high, most of all in the magnets Fe and FeSn, at 1.7 and 2.6 times the measured."}, "notes": ["BoltzTraP2 interpolated the bands from 540 irreducible k-points. The sums over the Fermi surface are at 300 K, without spin–orbit coupling. The plasma frequency is Drude's, unscreened. All electrons are taken to have one mean free path λ, which isn't calculated. Correlations that make electrons heavier are left out."], "structure": {"cell": {"a": 4.366, "c": 4.458}, "sites": [["Sc", "2e", 0, 0.5, 0.5], ["Zr", "1a", 0, 0, 0], ["Au", "1c", 0.5, 0.5, 0], ["N", "1b", 0, 0, 0.5]], "relaxed_in": "r²SCAN", "starting_structure": "a calculated one from the Alexandria database"}, "values": {"plasma_frequency_eV": 2.86, "rms_fermi_velocity_1e5_m_per_s": 2.89, "resistivity_times_mean_free_path_1e-16_ohm_m2": 20.5, "lowest_plasma_frequency_eV": 2.79, "highest_plasma_frequency_eV": 3.01, "resistivity_times_mean_free_path_along_best_axis_1e-16_ohm_m2": 20.3, "resistivity_times_mean_free_path_along_worst_axis_1e-16_ohm_m2": 21.1}, "ground_state": {"method": "r²SCAN", "program": "dft", "energy_above_hull_meV_per_atom": 33, "magnetic_order": "none"}, "notes_on_the_results": {"notes": ["The plasma frequency is 2.79 eV in the ab plane and 3.01 along c, with a root mean square of 2.86. On their own k-mesh, these sums have 0.64 states per eV and atom at the Fermi level.", "The resistivity times λ is 20.3 × 10⁻¹⁶ Ω m² in the ab plane and 21.1 along c, with a harmonic mean of 20.5."]}, "run_times": {"this_property": ["r²SCAN single point with band energies, 4 runs (5 atoms, 500 k-points): from 9 s (bands at 100 k-points) to 15 s (bands at 320 k-points) on 4 vCPUs (AMD EPYC), summing to 46 s.", "r²SCAN single point with band energies (5 atoms, 500 k-points, bands at 540 k-points): 5 s on 16 vCPUs (AMD EPYC).", "BoltzTraP2, band interpolation and Boltzmann transport, 3 runs (5 atoms, 4 bands): from 4 s (100 irreducible k-points) to 5 s (540 irreducible k-points) on 4 vCPUs (Intel Xeon), summing to 13 s.", "Together these used 5.3 vCPU-minutes."]}}